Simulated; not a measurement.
{"formula": "Cr3SeBr7", "space_group": "P3m1", "property": "refractive index and optical absorption", "method": {"name": "r²SCAN+U+rVV10 by independent particles, moved to HSE06's gap, without excitons, local fields, phonons or spin–orbit coupling", "program": "dft", "known_error": "We have no test on magnets, and in our tests on 54 other crystals with direct gaps over 1.2 eV, it missed the refractive index measured below the gap by 3% on average."}, "notes": ["In a magnet one shift for all transitions is crude, and those within an ion's own shell, which colour many such crystals, are missing. Local fields would lower the index and the absorption most for light polarised perpendicular to its layers. In our tests on four layered semiconductors, that index less the one within the layers was 0.2 to 0.6 too high, so a large birefringence may be half the real one, and a small one many times too small or of the wrong sign.", "The onsets share the error of HSE06's gap. In our tests on 44 magnetic insulators of 3d metals, HSE06 missed the measured gap, mostly an edge of absorption, by 0.7 eV on average, and was usually too wide.", "Coordinates of k are in the reciprocal axes of the conventional cell.", "The remaining notes are on the crystal's structure and ground state.", "In our tests on five chlorides and bromides, the gap in r²SCAN with a U was up to 1.5 eV too narrow.", "r²SCAN+U+rVV10 can choose the wrong magnetic order, or give one to a crystal that really has none."], "values": {"refractive_index_at_long_wavelengths": 2.31, "electronic_permittivity": 5.32, "refractive_index_at_589_nm": 2.52, "refractive_index_at_589_nm_by_polarisation": {"across c": 2.58, "along c": 2.4}, "birefringence_at_long_wavelengths": 0.126, "birefringence_at_589_nm": 0.177, "abbe_number": null, "onset_of_direct_absorption_at_1_per_μm_eV": 2.64, "onset_above_band_gap_eV": 0.23, "onset_of_direct_absorption_at_10_per_μm_eV": 2.74, "direct_absorption_at_589_nm_per_μm": 0, "efficiency_of_an_ideal_solar_cell_0.5_μm_thick_by_direct_absorption_percent": 8.8}, "structure": {"cell": {"a": 7.299, "c": 6.068}, "sites": [["Cr", "3d", 0.1636, 0.8364, 0], ["Se", "1a", 0, 0, 0.2269], ["Br", "1b", "1/3", "2/3", 0.7516], ["Br", "3d", 0.4959, 0.5041, 0.2305], ["Br", "3d", 0.8378, 0.1622, 0.7618]], "relaxed_in": "r²SCAN+U+rVV10 (U = 1 eV on Cr)", "starting_structure": "a calculated one, made by putting other elements into a structure from the Materials Project or the Crystallography Open Database and relaxing it with the learned potential PET-OMat"}, "ground_state": {"method": "r²SCAN+U+rVV10", "program": "dft", "energy_above_hull_meV_per_atom": 12, "magnetic_order": "ferromagnetic"}, "notes_on_the_results": {"notes": ["Every transition is moved up by 0.85 eV, which makes the least direct gap 2.64 eV, as in HSE06. The band gap in HSE06 is 2.41 eV, and without phonons nothing is absorbed between the two.", "The transition across r²SCAN+U+rVV10's least direct gap, at a point near k = (0.37, 0.17, 0.05), is weak: its Kane energy 2|p|²/m is 0.05 eV, as a mean over polarisations (0.07 across c and 0.00 along c). The first transition at that point whose mean Kane energy is 1 eV or more lies 2.42 eV higher.", "The polarisations' onsets lie close together: their spread, from where one reaches 1 per μm to where all do, is 0.02 eV.", "Up to 10 eV, the mean ε₂, smoothed by 0.1 eV, has peaks of 5.2 at 3.4 eV, 3.9 at 4.2 eV and 6.8 at 5.1 eV.", "The mean index rises by 0.3062 from 656 to 486 nm, for an Abbe number of 5.0, which doesn't count, since the crystal absorbs at or near those wavelengths.", "Sunlight (AM1.5G) offers 7.3 mA/cm² above the band gap of 2.41 eV, of which a film 500 nm thick on a mirror, with no reflection at its front, absorbs 4.6 by direct transitions. With only the radiative loss of a perfect absorber with that gap, a film's efficiency would be 8.8%."]}, "run_times": {"this_property": ["HSE06 single point with band energies (11 atoms, 36 k-points, bands at 5 k-points, spin-polarised): 69 s on 16 vCPUs (AMD EPYC).", "r²SCAN+U+rVV10 single point with independent-particle optics (11 atoms, 150 k-points, 125 bands, k·p interpolation between the k-points, spin-polarised): 20 s on 16 vCPUs (AMD EPYC).", "r²SCAN+U+rVV10 single point with independent-particle optics (11 atoms, 150 k-points, 1 k-point for the optics, 35 empty bands, spin-polarised): 22 s on 16 vCPUs (AMD EPYC).", "Together these used 30 vCPU-minutes."]}}